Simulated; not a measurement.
{"formula": "BaSi2", "space_group": "P4_332", "property": "phonon spectrum", "method": {"name": "harmonic phonons by finite displacements in r²SCAN", "program": "The DFT code for the forces and phonopy 4.13 for the dynamical matrices, with our own scripts for the force constants, their interpolation and the sums", "known_error": "In our tests of r²SCAN on insulators without moments, the highest optical frequency at Γ, without any longitudinal shift, was typically 1.3% from the measured one (91 crystals) and the entropy at 298 K 1.2% (62), with nine in ten within about 6 and 4%, but one soft polar mode was 30% too low. Those tests had phonopy's usual interpolation, and not this one, which hasn't been tested against measurement. It's least sure for the softest sound waves, which it can make too stiff or too soft, and so for the displacements, above all in layers, chains or molecules."}, "notes": ["The force constants are from frozen waves at 4 distinct wavevectors, on a superlattice that is at least 13 Å across.", "The sums over the modes are given whether or not the crystal survives to each temperature, and leave out anharmonicity and thermal expansion.", "An instability between the calculated wavevectors could be missed, as could a weak one to a uniform strain.", "The Debye temperature is that of a Debye spectrum with the same mean frequency, and can lie far from the usual one, which rests on the sound waves.", "The remaining notes are on the crystal's structure and ground state.", "A real form can lie above another if it is made at high pressure or temperature. DFT can also misrank two forms, as r²SCAN puts rutile above anatase, and hcp Co above bcc."], "caution": "Some of these results are doubtful; see the notes after them.", "structure": {"cell": {"a": 6.74}, "sites": [["Ba", "4a", 0.125, 0.125, 0.125], ["Si", "8c", 0.4178, 0.4178, 0.4178]], "relaxed_in": "r²SCAN", "starting_structure": "a calculated one from the Materials Project"}, "values": {"has_imaginary_modes": false, "highest_frequency_cm-1": 358, "optical_frequencies_at_gamma_cm-1": [58, 81, 81, 85, 85, 85, 98, 98, 98, 126, 126, 126, 173, 173, 199, 205, 218, 218, 218, 237, 237, 237, 248, 248, 248, 329, 329, 329, 342, 342, 351, 351, 351], "frequencies_at_zone_boundary_cm-1": {"X": [58, 58, 63, 63, 77, 77, 85, 85, 86, 86, 94, 94, 150, 150, 153, 153, 157, 157, 215, 215, 215, 215, 236, 236, 243, 243, 282, 282, 300, 300, 344, 344, 347, 347, 354, 354], "M": [62, 62, 63, 63, 76, 76, 82, 82, 90, 90, 101, 101, 131, 131, 144, 144, 208, 208, 218, 218, 221, 221, 226, 226, 230, 230, 268, 268, 309, 309, 337, 337, 349, 349, 358, 358], "R": [67, 67, 67, 67, 75, 75, 75, 75, 98, 98, 98, 98, 154, 154, 154, 154, 195, 195, 195, 195, 229, 229, 229, 229, 253, 253, 253, 253, 325, 325, 325, 325, 348, 348, 348, 348]}, "dispersion_cm-1": {"(ζ, 0, 0)": {"ζ = 0": [0, 0, 0, 58, 81, 81, 85, 85, 85, 98, 98, 98, 126, 126, 126, 173, 173, 199, 205, 218, 218, 218, 237, 237, 237, 248, 248, 248, 329, 329, 329, 342, 342, 351, 351, 351], "ζ = 1/4*": [37, 39, 52, 60, 77, 78, 81, 86, 88, 95, 95, 97, 132, 134, 134, 165, 168, 191, 204, 206, 227, 228, 231, 231, 237, 244, 257, 274, 309, 319, 341, 343, 346, 347, 351, 354], "ζ = 1/2": [58, 58, 63, 63, 77, 77, 85, 85, 86, 86, 94, 94, 150, 150, 153, 153, 157, 157, 215, 215, 215, 215, 236, 236, 243, 243, 282, 282, 300, 300, 344, 344, 347, 347, 354, 354]}, "(ζ, ζ, 0)": {"ζ = 0": [0, 0, 0, 58, 81, 81, 85, 85, 85, 98, 98, 98, 126, 126, 126, 173, 173, 199, 205, 218, 218, 218, 237, 237, 237, 248, 248, 248, 329, 329, 329, 342, 342, 351, 351, 351], "ζ = 1/4*": [38, 50, 62, 71, 73, 79, 81, 84, 89, 92, 96, 97, 130, 138, 152, 154, 161, 203, 206, 208, 226, 227, 228, 234, 236, 238, 259, 287, 294, 319, 337, 345, 346, 347, 352, 356], "ζ = 1/2": [62, 62, 63, 63, 76, 76, 82, 82, 90, 90, 101, 101, 131, 131, 144, 144, 208, 208, 218, 218, 221, 221, 226, 226, 230, 230, 268, 268, 309, 309, 337, 337, 349, 349, 358, 358]}, "(ζ, ζ, ζ)": {"ζ = 0": [0, 0, 0, 58, 81, 81, 85, 85, 85, 98, 98, 98, 126, 126, 126, 173, 173, 199, 205, 218, 218, 218, 237, 237, 237, 248, 248, 248, 329, 329, 329, 342, 342, 351, 351, 351], "ζ = 1/4*": [50, 51, 64, 71, 76, 79, 80, 86, 86, 92, 95, 99, 137, 138, 143, 161, 167, 204, 206, 212, 221, 228, 232, 232, 235, 238, 259, 284, 296, 321, 334, 342, 346, 348, 353, 356], "ζ = 1/2": [67, 67, 67, 67, 75, 75, 75, 75, 98, 98, 98, 98, 154, 154, 154, 154, 195, 195, 195, 195, 229, 229, 229, 229, 253, 253, 253, 253, 325, 325, 325, 325, 348, 348, 348, 348]}}, "density_of_states": {"bin_width_cm-1": 20, "percent_of_modes": [0, 1, 4, 13, 15, 1, 5, 6, 3, 2, 7, 15, 2, 4, 2, 4, 4, 13]}, "mean_frequency_cm-1": 192, "mean_frequency_by_element_cm-1": {"Ba": 84, "Si": 246}, "debye_temperature_of_the_mean_frequency_K": 369, "widest_gap_cm-1": 24, "branch_groups": [{"branches": 12, "range_cm-1": [0, 102], "kinetic_energy_percent": {"Ba": 94}}, {"branches": 24, "range_cm-1": [126, 358], "kinetic_energy_percent": {"Si": 97}}], "zero_point_energy_meV_per_atom": 35.8, "vibrational_free_energy_meV_per_atom": {"50 K": 35, "100 K": 31, "200 K": 13, "298 K": -15, "600 K": -144, "1000 K": -375}, "vibrational_entropy_J_per_K_mol_atoms": {"50 K": 3.8, "100 K": 11.0, "200 K": 23.3, "298 K": 32.1, "600 K": 48.7, "1000 K": 61.3}, "isochoric_heat_capacity_J_per_K_mol_atoms": {"50 K": 7.0, "100 K": 14.2, "200 K": 20.8, "298 K": 22.9, "600 K": 24.4, "1000 K": 24.7}, "isochoric_specific_heat_at_298_K_J_per_g_K": 0.355, "mean_on_site_force_constant_N_per_m": {"Ba": 65, "Si": 110}, "rms_displacement_along_one_axis_at_298_K_Å": {"Ba": 0.1, "Si": 0.089}, "rms_displacement_along_one_axis_at_0_K_Å": {"Ba": 0.04, "Si": 0.053}}, "measured": ["Measured on BaSi2 (Pnma): Debye temperature 260 K.", "Measured on BaSi2 (orthorhombic, Pnma): highest zone-centre phonon 486 cm⁻¹ (film, Raman microscopy)."], "ground_state": {"method": "r²SCAN", "program": "dft", "energy_above_hull_meV_per_atom": 21, "magnetic_order": "none"}, "notes_on_the_results": {"notes": ["For the interpolation, each force constant is shared among its pair's periodic images, with weights that fall as the seventh power of their distance, and the shares are then adjusted to meet Born and Huang's conditions of rotational invariance and zero stress. That leaves the modes at the superlattice's own wavevectors as they were calculated.", "With so small a gap the electrons are smeared by 0.15 eV, as a metal's are, which can put some of them across it.", "The band gap in r²SCAN is too small for Born charges, so the LO–TO splitting is left out near Γ, and the top of each band of modes may be too low. So may the highest frequency, and any gap between the bands may be too wide or not be real.", "The zone's boundary is listed only where a wave doubles the cell. The softest mode there has 93% of its kinetic energy on Ba, and moves the atoms mostly across the wavevector. Ba moves furthest.", "The dispersion's lines are in the reciprocal axes of the conventional cell, and run from Γ up to the wave that doubles the primitive cell. A point with * is interpolated, which is least sure for the lowest branches, and can make a real mode imaginary, or an imaginary one real. Without the LO–TO splitting, its longitudinal modes may be too low at ζ = 0, and any interpolated point is less sure.", "The remaining notes are on the crystal's structure and ground state.", "The crystal lies 21 meV per atom above another structure of this formula, one from the Materials Project in space group Pnma.", "In r²SCAN, a gap as narrow as this crystal's is often half the real one, or less."]}, "run_times": {"this_property": ["r²SCAN single point (12 atoms, 256 k-points): 21 s on 4 vCPUs (AMD EPYC).", "r²SCAN single point, 16 runs: from 19 s (12 atoms, 256 k-points) to 57 s (24 atoms, 128 k-points) on 16 vCPUs, summing to 9.9 min.", "phonopy, phonon spectrum and thermal properties from given force constants (12 atoms): 1 s on 4 vCPUs (Intel Xeon).", "phonopy, phonon spectrum and thermal properties from given force constants (12 atoms): 1 s on 1 vCPU (Intel Xeon).", "phonopy, phonon density of states from given force constants (12 atoms): 1 s on 1 vCPU (Intel Xeon).", "phonopy, phonon dispersion from given force constants (12 atoms): 1 s on 1 vCPU (Intel Xeon).", "Together these used 2.7 vCPU-hours."]}}